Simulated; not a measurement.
{"formula": "Li4Ca(BO3)2", "space_group": "Pnnm", "property": "point defect", "of": {"defect": "interstitial O"}, "method": {"name": "r²SCAN supercell at one k-point, searched from several starting structures in PBEsol, corrected for its size, and set against HSE06's band edges", "program": "VASP 6.6.1, with our DFT code for the band edges and the permittivity, and pydefect 0.10.1 for the correction"}, "notes": ["Charges from +2 to −2 were calculated, in a supercell of 104 atoms whose images lie 10.6 Å apart. There, at one mean-value k-point, away from Γ, VASP relaxed 15 defect structures with PBEsol, and then, with r²SCAN, the best at each charge that the defect held. A relaxation stops, often at its first step in the second functional, once it is predicted to gain under 4 meV more in the first or 8 meV in the second, and that gain is counted. One that runs out of steps may have up to 50 meV left. The size correction (after Kumagai and Oba) uses a static permittivity of 5.6 to 11.6 by axis.", "Each charge's spin was chosen at a k-point that splits degenerate levels, and in PBEsol unless another came close there, so a higher one may be the true one. Only its likeliest places were calculated, so a lower one may have been missed. Only the nearest neighbours are listed, so longer bonds may be left out.", "The remaining notes are on the crystal's structure and ground state.", "The gap in r²SCAN is typically 20 to 30% too narrow, by our tests."], "caution": "Some of these results are doubtful; see the notes after them.", "structure": {"cell": {"a": 8.055, "b": 9.211, "c": 3.464}, "sites": [["Li", "4g", 0.169, 0.4523, 0], ["Li", "4g", 0.4854, 0.8019, 0], ["Ca", "2a", 0, 0, 0], ["B", "4g", 0.2274, 0.7098, 0], ["O", "4g", 0.0711, 0.6499, 0], ["O", "4g", 0.2526, 0.8584, 0], ["O", "4g", 0.3647, 0.6188, 0]], "relaxed_in": "r²SCAN", "starting_structure": "a calculated one from the Materials Project"}, "values": {"stable_charges": null, "transition_levels": null, "formation_energy_with_fermi_level_at_valence_band_top_eV": null, "formation_energy_with_fermi_level_in_mid_gap_eV": null}, "ground_state": {"method": "r²SCAN", "program": "our DFT code", "energy_above_hull_meV_per_atom": 0, "magnetic_order": "none"}, "notes_on_the_results": {"notes": ["The band edges are HSE06's, by our DFT code, 6.7 eV apart. Aligned by the mean electrostatic potential, HSE06's valence-band top lies 0.86 eV below r²SCAN's, and its conduction-band bottom 0.32 eV above r²SCAN's, whose gap is 5.50 eV with the supercell's settings. Unless it is said below, a deep level stays put while those edges move, so its depth changes by that edge's shift.", "The defect's levels aren't settled, since at a charge of +2 a run didn't finish or didn't settle.", "The study goes on without counting those runs of the defect, so none of the numbers below is settled. As the Fermi level rises through the gap, the defect's charge goes from +1 to 0, then −2. (+1/0) lies 0.85 eV above the valence-band top and 5.84 eV below the conduction-band bottom. (0/−2) lies 2.81 eV above the valence-band top and 3.87 eV below the conduction-band bottom. It takes more than one electron at once (negative U), and there the charge −1 lies 0.22 eV higher.", "At a charge of −2, it has 2 B at 1.50 Å and 2 Li at 1.89 Å. At a charge of 0, it has 1 O at 1.47 Å, and one O atom has moved 0.7 Å away from it. At a charge of +1, with one unpaired electron and 52% of the atoms' spin on two O, it has 1 O at 1.40 Å.", "Formation energy, not settled: 1.33 eV with the Fermi level in mid-gap (1.53 eV at the valence-band top and −5.36 eV at the conduction-band bottom), under the conditions of growth that favour the defect most, with a chemical potential, counted from the element at 0 K, of −1.10 eV for O, in equilibrium with O₂ gas at 1000 K and 1 bar. Under the conditions that favour it least, it costs 3.91 eV more. Where the energy is below zero, the defect would form until it had moved the Fermi level.", "At a charge of 0 the defect can capture an electron from the conduction-band bottom, which frees 3.65 eV. Its luminescence isn't settled, since its levels aren't, so these numbers are only for information. The atoms then rearrange, by 12.5 amu^½ Å in mass-weighted distance, and give 4.06 eV to phonons, which is more than that, so it gives off no light. Of that relaxation, 0.36 eV is the correction for the cell's size, mostly for the ions' polarisation beyond it. The motion and its forces are only those within the cell. An atom moves by 1.5 Å or more, so that distance is too long if a like site lies nearer. By the forces that set off that motion, the phonons' mean energy is 28 meV, and so the Huang–Rhys factor is 147. The two states' parabolas cross 0.01 eV up, which is the classical barrier to capture without light. Any error in HSE06's gap passes into these energies. This capture is at the level (0/−1), 3.03 eV above the valence-band top and 3.65 eV below the conduction-band bottom. That isn't among the levels above, since the state at a charge of −1 misses being stable by 0.22 eV where it comes nearest. In that state, with one unpaired electron and 41% of the atoms' spin on one O, it has 2 B at 1.52 Å and 2 Li at 1.87 to 2.12 Å.", "At a charge of +2 at least one starting structure didn't settle, or rearranged the whole cell, and is left out."], "on_the_method": {"known_error": "This sort of defect wasn't checked systematically, but donors' levels deeper than 0.1 eV were 0.4 eV from measured ones on average, and anion vacancies' 0.6 eV; formation energies were 0.5 eV off for Schottky and Frenkel pairs, nearly all in halides, and a like calculation of neutral oxygen vacancies was 0.8 eV off."}}, "run_times": {"this_property": ["Our DFT code, r²SCAN single point (26 atoms, 40 k-points): 9 s on 4 vCPUs (Intel Xeon).", "Our DFT code, HSE06 single point with band energies (26 atoms, 24 k-points, bands at 1 k-point): 60 s on 16 vCPUs (Intel Xeon).", "Our DFT code, r²SCAN single point with band energies (26 atoms, 108 k-points, bands at 4 k-points): 11 s on 4 vCPUs (Intel Xeon).", "Our DFT code, r²SCAN DFPT Γ-point phonons, permittivity and Born charges with their ground state (26 atoms, 40 k-points, further k-points of its own for the field's response): 39 s on 16 vCPUs (AMD EPYC).", "pydefect, finite-size charge corrections, 15 runs: 2 to 4 s each on 4 vCPUs, summing to 38 s.", "Its runs, timed or not, include those on the perfect crystal, and any on an element, but not those behind its hull of competing phases."]}}